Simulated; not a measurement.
{"series": "added X (7.1 per nm², or 1/2 for each (1×1) cell of the unreconstructed face), on bare W(110)", "what_changes": "the halogen X", "about": "These values are gathered from the members' own records, and the series may have further members that aren't given here. A pair of members is compared in the methods that have both. The methods disagree on it if two put it in opposite orders, each by more than any stated margin, and it's otherwise too close to tell if one is within that margin. Signs are counted likewise. A percentage is null where the mean size is within the margin. Agreement between methods doesn't show that they're right.", "quantities": [{"quantity": "the mean energy of 1/2 X₂(g) → X(surface), in eV", "methods_and_checks": ["r²SCAN+rVV10, on the lowest structures that a search on learned potentials and DFT's relaxations found. A mean or a change counts from the starting surface. RPBE and rev-vdW-DF2 are single points on the r²SCAN+rVV10 structures and lattice, and of those only rev-vdW-DF2 has dispersion. The cell keeps the untreated lattice, so a modified layer can be strained. Energies have no zero-point, thermal or spin–orbit terms, and none is a barrier. Against measurements, r²SCAN+rVV10 overbound atoms on metals by a mean 12% of their bonds (28% for halogens), where RPBE erred by 5%, and its shifts of levels were off by 38%. Both missed our marks."], "members": [{"member": "F", "note": "The added atoms lie on the surface, and break none of its back bonds.", "r²SCAN+rVV10": -4.22, "RPBE": -3.55, "rev-vdW-DF2": -3.96}, {"member": "Cl", "note": "The added atoms lie on the surface, and break none of its back bonds.", "r²SCAN+rVV10": -2.93, "RPBE": -2.18, "rev-vdW-DF2": -2.69}, {"member": "Br", "note": "The added atoms lie on the surface, and break none of its back bonds.", "r²SCAN+rVV10": -2.69, "RPBE": -1.89, "rev-vdW-DF2": -2.45}, {"member": "I", "note": "The added atoms lie on the surface, and break none of its back bonds.", "r²SCAN+rVV10": -2.3, "RPBE": -1.45, "rev-vdW-DF2": -2.1}], "agreement": {"margin": 0.03, "all methods": {"on_each_member's_sign": {"agree": 4, "disagree": 0}, "on_each_pair's_order": {"agree": 6, "disagree": 0}}, "RPBE against r²SCAN+rVV10": {"on_each_member's_sign": {"agree": 4, "disagree": 0}, "on_each_pair's_order": {"agree": 6, "disagree": 0}, "mean_difference": 0.767, "mean_absolute_difference_as_percent_of_the_mean_size": 25.3, "mean_absolute_difference_in_changes_between_members_as_percent_of_their_mean_size": 9.8}, "rev-vdW-DF2 against r²SCAN+rVV10": {"on_each_member's_sign": {"agree": 4, "disagree": 0}, "on_each_pair's_order": {"agree": 6, "disagree": 0}, "mean_difference": 0.235, "mean_absolute_difference_as_percent_of_the_mean_size": 7.7, "mean_absolute_difference_in_changes_between_members_as_percent_of_their_mean_size": 3.0}}}, {"quantity": "the change of the work function, in eV", "methods_and_checks": ["r²SCAN+rVV10, on the lowest structures that a search on learned potentials and DFT's relaxations found. A mean or a change counts from the starting surface. RPBE and rev-vdW-DF2 are single points on the r²SCAN+rVV10 structures and lattice, and of those only rev-vdW-DF2 has dispersion. The cell keeps the untreated lattice, so a modified layer can be strained. Energies have no zero-point, thermal or spin–orbit terms, and none is a barrier. Against measurements, r²SCAN+rVV10 overbound atoms on metals by a mean 12% of their bonds (28% for halogens), where RPBE erred by 5%, and its shifts of levels were off by 38%. Both missed our marks."], "members": [{"member": "F", "r²SCAN+rVV10": 0.3, "RPBE": 0.3, "rev-vdW-DF2": 0.34}, {"member": "Cl", "r²SCAN+rVV10": -0.49, "RPBE": -0.41, "rev-vdW-DF2": -0.45}, {"member": "Br", "r²SCAN+rVV10": -0.68, "RPBE": -0.64, "rev-vdW-DF2": -0.67}, {"member": "I", "r²SCAN+rVV10": -1.01, "RPBE": -0.96, "rev-vdW-DF2": -0.99}], "agreement": {"margin": 0.03, "all methods": {"on_each_member's_sign": {"agree": 4, "disagree": 0}, "on_each_pair's_order": {"agree": 6, "disagree": 0}}, "RPBE against r²SCAN+rVV10": {"on_each_member's_sign": {"agree": 4, "disagree": 0}, "on_each_pair's_order": {"agree": 6, "disagree": 0}, "mean_difference": 0.0425, "mean_absolute_difference_as_percent_of_the_mean_size": 6.9, "mean_absolute_difference_in_changes_between_members_as_percent_of_their_mean_size": 6.1}, "rev-vdW-DF2 against r²SCAN+rVV10": {"on_each_member's_sign": {"agree": 4, "disagree": 0}, "on_each_pair's_order": {"agree": 6, "disagree": 0}, "mean_difference": 0.0275, "mean_absolute_difference_as_percent_of_the_mean_size": 4.4, "mean_absolute_difference_in_changes_between_members_as_percent_of_their_mean_size": 2.7}}}, {"quantity": "the energy to take off W(g), in eV", "methods_and_checks": ["r²SCAN+rVV10. Each value is one local removal from the lowest structure that a search found, with ligands from within 5 Å. What stays behind was only relaxed, so a value is an upper bound, and can jump by several eV between members with the atom that was within reach and how well its hole heals. All the methods share those structures, so their agreement doesn't make such a jump a trend in etching. None has been checked against a measurement. RPBE and rev-vdW-DF2 are single points on the r²SCAN+rVV10 structures and lattice, and of those only rev-vdW-DF2 has dispersion. The cell keeps the untreated lattice, so a modified layer can be strained. Energies have no zero-point, thermal or spin–orbit terms, and none is a barrier."], "members": [{"member": "F", "note": "Bonds cut: 6 W–W and 2 W–F.", "r²SCAN+rVV10": 8.56, "RPBE": 7.78, "rev-vdW-DF2": 9.01}, {"member": "Cl", "note": "Bonds cut: 6 W–W and 1 W–Cl.", "r²SCAN+rVV10": 9.02, "RPBE": 8.07, "rev-vdW-DF2": 9.35}, {"member": "Br", "note": "Bonds cut: 6 W–W and 2 W–Br.", "r²SCAN+rVV10": 9.3, "RPBE": 8.43, "rev-vdW-DF2": 9.66}], "agreement": {"margin": 0.03, "all methods": {"on_each_member's_sign": {"agree": 3, "disagree": 0}, "on_each_pair's_order": {"agree": 3, "disagree": 0}}, "RPBE against r²SCAN+rVV10": {"on_each_member's_sign": {"agree": 3, "disagree": 0}, "on_each_pair's_order": {"agree": 3, "disagree": 0}, "mean_difference": -0.867, "mean_absolute_difference_as_percent_of_the_mean_size": 9.7, "mean_absolute_difference_in_changes_between_members_as_percent_of_their_mean_size": 23.0}, "rev-vdW-DF2 against r²SCAN+rVV10": {"on_each_member's_sign": {"agree": 3, "disagree": 0}, "on_each_pair's_order": {"agree": 3, "disagree": 0}, "mean_difference": 0.38, "mean_absolute_difference_as_percent_of_the_mean_size": 4.2, "mean_absolute_difference_in_changes_between_members_as_percent_of_their_mean_size": 16.2}}}, {"quantity": "the energy to take off WX₄(g), in eV", "methods_and_checks": ["r²SCAN+rVV10. Each value is one local removal from the lowest structure that a search found, with ligands from within 5 Å. What stays behind was only relaxed, so a value is an upper bound, and can jump by several eV between members with the atom that was within reach and how well its hole heals. All the methods share those structures, so their agreement doesn't make such a jump a trend in etching. None has been checked against a measurement. RPBE and rev-vdW-DF2 are single points on the r²SCAN+rVV10 structures and lattice, and of those only rev-vdW-DF2 has dispersion. The cell keeps the untreated lattice, so a modified layer can be strained. Energies have no zero-point, thermal or spin–orbit terms, and none is a barrier."], "members": [{"member": "F", "note": "Bonds cut: 6 W–W and 8 W–F. It had 1 of its 4 ligands, and took 3 from other atoms.", "r²SCAN+rVV10": 7.97, "RPBE": 5.28, "rev-vdW-DF2": 7.03}, {"member": "Cl", "note": "Bonds cut: 6 W–W and 10 W–Cl. It had 2 of its 4 ligands, and took 2 from other atoms.", "r²SCAN+rVV10": 9.55, "RPBE": 6.51, "rev-vdW-DF2": 9.04}, {"member": "Br", "note": "Bonds cut: 6 W–W and 10 W–Br. It had 2 of its 4 ligands, and took 2 from other atoms.", "r²SCAN+rVV10": 9.91, "RPBE": 6.68, "rev-vdW-DF2": 9.39}, {"member": "I", "note": "Bonds cut: 6 W–W and 7 W–I. It had 1 of its 4 ligands, and took 3 from other atoms.", "r²SCAN+rVV10": 9.76, "RPBE": 6.12, "rev-vdW-DF2": 9.29}], "agreement": {"margin": 0.03, "all methods": {"on_each_member's_sign": {"agree": 4, "disagree": 0}, "on_each_pair's_order": {"agree": 5, "disagree": 1}}, "RPBE against r²SCAN+rVV10": {"on_each_member's_sign": {"agree": 4, "disagree": 0}, "on_each_pair's_order": {"agree": 5, "disagree": 1}, "mean_difference": -3.15, "mean_absolute_difference_as_percent_of_the_mean_size": 33.9, "mean_absolute_difference_in_changes_between_members_as_percent_of_their_mean_size": 50.4}, "rev-vdW-DF2 against r²SCAN+rVV10": {"on_each_member's_sign": {"agree": 4, "disagree": 0}, "on_each_pair's_order": {"agree": 6, "disagree": 0}, "mean_difference": -0.61, "mean_absolute_difference_as_percent_of_the_mean_size": 6.6, "mean_absolute_difference_in_changes_between_members_as_percent_of_their_mean_size": 23.5}}}, {"quantity": "the energy to take off WX₅(g), in eV", "methods_and_checks": ["r²SCAN+rVV10. Each value is one local removal from the lowest structure that a search found, with ligands from within 5 Å. What stays behind was only relaxed, so a value is an upper bound, and can jump by several eV between members with the atom that was within reach and how well its hole heals. All the methods share those structures, so their agreement doesn't make such a jump a trend in etching. None has been checked against a measurement. RPBE and rev-vdW-DF2 are single points on the r²SCAN+rVV10 structures and lattice, and of those only rev-vdW-DF2 has dispersion. The cell keeps the untreated lattice, so a modified layer can be strained. Energies have no zero-point, thermal or spin–orbit terms, and none is a barrier."], "members": [{"member": "Cl", "note": "Bonds cut: 6 W–W and 14 W–Cl. It had 1 of its 5 ligands, and took 4 from other atoms. With the rest in its lowest known form it would be 10.52 eV in r²SCAN+rVV10.", "r²SCAN+rVV10": 11.07, "RPBE": 7.51, "rev-vdW-DF2": 10.18}, {"member": "Br", "note": "Bonds cut: 6 W–W and 14 W–Br. It had 1 of its 5 ligands, and took 4 from other atoms. With the rest in its lowest known form it would be 11.13 eV in r²SCAN+rVV10.", "r²SCAN+rVV10": 11.72, "RPBE": 7.91, "rev-vdW-DF2": 10.79}], "agreement": {"margin": 0.03, "all methods": {"on_each_member's_sign": {"agree": 2, "disagree": 0}, "on_each_pair's_order": {"agree": 1, "disagree": 0}}, "RPBE against r²SCAN+rVV10": {"on_each_member's_sign": {"agree": 2, "disagree": 0}, "on_each_pair's_order": {"agree": 1, "disagree": 0}, "mean_difference": -3.69, "mean_absolute_difference_as_percent_of_the_mean_size": 32.3, "mean_absolute_difference_in_changes_between_members_as_percent_of_their_mean_size": 38.5}, "rev-vdW-DF2 against r²SCAN+rVV10": {"on_each_member's_sign": {"agree": 2, "disagree": 0}, "on_each_pair's_order": {"agree": 1, "disagree": 0}, "mean_difference": -0.91, "mean_absolute_difference_as_percent_of_the_mean_size": 8.0, "mean_absolute_difference_in_changes_between_members_as_percent_of_their_mean_size": 6.2}}}]}